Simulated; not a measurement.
{"material": "amorphous SiO₂/largely crystalline HfO₂ with an oxide layer of 50% Na and 50% Zr", "family": "dipole layers between amorphous silica and largely crystalline hafnia", "design": {"dopant": "Zr", "codopant": "Na", "share": 50}, "added_cations_1e14_per_cm2": {"Na": 3.63, "Zr": 3.63}, "method": "Learned potentials made this structure. NEP89 quenched the two films, and PET-MAD relaxed them, and then, with every mass set to 25 u, melted the middle of the stack at 5000 K, held it at 3200 K for 4.5 ps, cooled it to 1400 K in 9 ps and then to 100 K, and relaxed it. r²SCAN at 500 eV (PAW, Γ point, dipole correction) then relaxed it for up to 12 steps, towards 0.12 eV/Å. Atoms tagged 0 stayed where the potentials put them, and those tagged 2 moved as one body. The undoped stacks' and crystalline oxides' values were calculated beforehand in the DFT code, with the same PAW files. A threshold shift is the vacuum step of a blank, which is the same stack with a layer of HfO₂, less this stack's.", "check_against_measurements": "This method missed its check: for six elements, differences between mean shifts were 0.32 V off, where 0.25 was allowed and predicting no change gives 0.44. That supports a large change's direction, and not its size. The other quantities are unchecked. No measured shift was compared for Na. No measured shift was compared for Zr.", "limits": "There is no silicon channel, gate metal or fixed charge, and the layer was put at the interface by hand. The potentials have no explicit long-range electrostatics. PET-MAD's energies favour large dipoles more than r²SCAN's do, so it probably exaggerates differences between layers. The slab's free faces can set its gap. The melt's height is fixed by an assumed volume for each oxide, which the added thickness mostly repeats.", "note": "This is one small glass. Its step scatters from glass to glass by 0.6 to 1.2 V, depending on the layer, so only the mean of many is a prediction. A state's shares are as the DFT code divides it among the atoms, and another division would give other shares.", "zero_of_the_shifts": "The blank only adds HfO₂ to HfO₂, which should shift nothing, yet its vacuum step lies 0.26 ± 0.05 V from that of the stack with no layer, for an unknown cause. So the zero of these shifts is unsure by about that much, and those from the blank were mostly more negative than the measured ones.", "threshold_shift_of_all_cells_V": {"mean": -0.966, "standard_error": 0.083, "cells": 127, "mean_from_the_stack_with_no_layer": -0.701}, "r2SCAN": {"vacuum_step_hafnia_less_silica_eV": -1.802, "slab_gap_eV": 3.11, "highest_filled_state_shares": {"Si": 0.06, "O": 0.93, "Hf": 0.0, "Na": 0.01, "Zr": 0.0}, "lowest_empty_state_shares": {"Si": 0.0, "O": 0.39, "Hf": 0.6, "Na": 0.0, "Zr": 0.01}, "threshold_shift_V": -0.219, "largest_force_left_eV_per_angstrom": 0.108, "dopants": {"Na": {"effective_coordination_number": 4.55, "oxygen_bond_angstrom": 2.361, "share_of_its_oxygens_on_Si": 0.44, "share_of_its_oxygens_on_Hf": 0.72}, "Zr": {"effective_coordination_number": 5.08, "oxygen_bond_angstrom": 2.067, "share_of_its_oxygens_on_Si": 0.14, "share_of_its_oxygens_on_Hf": 0.95}}, "Si_O_Si_bridges": 43, "oxygens_on_one_Si": 10, "O_O_bonds": 0}, "structure_from_the_learned_potentials": {"cell_angstrom": [10.5, 10.5, 28.0], "elements": "Si O O Si O O Si O O O O O O O O O O O Si Si O Si O O O O Si Si O O Si O O Si Si O Si O Si Si O O O O Si Si O O O O O O O Si Si O O O Si Si Si O O Si O O O Si O O O Si O Hf Hf O Hf O O O Hf O O Hf O O O O O O Hf Hf Hf O O O O Hf O Hf Hf O O Hf Hf O O Hf O Hf Hf O Hf O Hf O Hf O O O O O Hf O O Hf O O O Hf O O O O O O O O O O O Hf O Hf Na O Zr O O O O Zr Zr Na O Na O Na O O Zr O", "tags": "110110010111001001101111011001000100010100000111100100100011011010001010111222122112212221121211222211121221122221121111221122121121211221221112111111111111111111", "positions_angstrom": [[3.924, 9.629, 11.193], [3.467, 6.57, 9.633], [6.627, 9.704, 5.174], [7.812, 0.959, 14.097], [9.875, 3.323, 10.427], [6.718, 4.893, 7.368], [4.509, 2.993, 8.081], [5.893, 2.91, 8.869], [7.6, 8.615, 7.465], [0.446, 0.895, 12.278], [7.035, 6.364, 12.032], [7.1, 9.91, 10.025], [5.556, 5.339, 5.03], [1.045, 4.351, 5.691], [4.12, 9.704, 9.592], [8.348, 3.036, 8.031], [1.243, 9.675, 5.305], [7.314, 4.703, 9.978], [10.276, 4.742, 11.221], [0.204, 8.68, 6.081], [5.336, 9.609, 11.983], [6.535, 0.179, 11.402], [2.926, 0.328, 11.63], [1.152, 7.588, 10.112], [4.457, 6.346, 7.15], [6.807, 2.238, 14.242], [2.479, 6.946, 10.873], [7.862, 9.688, 6.25], [9.864, 2.401, 5.994], [2.592, 5.932, 12.174], [4.021, 10.445, 8.19], [7.293, 3.114, 5.582], [2.915, 6.08, 5.057], [0.83, 3.29, 9.635], [3.371, 5.82, 8.213], [4.822, 3.277, 6.501], [7.117, 3.914, 8.611], [1.762, 2.138, 10.279], [1.555, 5.878, 5.947], [7.73, 6.122, 10.61], [3.652, 4.265, 8.63], [3.831, 10.454, 5.07], [1.917, 5.953, 7.528], [3.85, 1.557, 8.28], [6.113, 4.17, 6.029], [1.442, 0.729, 11.046], [7.195, 7.264, 9.617], [10.451, 4.625, 12.816], [5.84, 1.539, 11.162], [1.891, 1.73, 5.923], [5.171, 9.845, 7.209], [9.333, 1.312, 14.632], [8.015, 0.734, 6.739], [0.844, 2.901, 6.427], [7.157, 6.54, 13.641], [9.223, 9.119, 5.572], [2.683, 10.059, 7.355], [0.941, 3.118, 8.041], [0.357, 8.794, 9.325], [7.76, 8.707, 9.142], [2.395, 0.167, 5.868], [3.196, 8.248, 11.598], [8.078, 4.182, 15.877], [8.362, 2.306, 6.56], [0.967, 10.175, 9.923], [4.749, 7.971, 5.151], [0.517, 7.113, 5.689], [4.431, 6.442, 5.536], [9.295, 8.696, 9.662], [0.293, 8.938, 7.688], [1.184, 4.783, 10.281], [5.069, 9.499, 5.609], [7.502, 7.21, 18.848], [1.201, 2.135, 18.806], [0.978, 9.35, 18.78], [3.677, 9.171, 21.15], [4.794, 7.422, 21.439], [6.159, 0.419, 22.912], [3.753, 4.353, 15.278], [3.675, 5.676, 21.151], [4.792, 0.421, 21.436], [1.128, 6.198, 14.783], [4.886, 3.924, 19.275], [7.458, 9.165, 22.54], [3.677, 2.173, 21.149], [7.461, 4.097, 18.842], [8.927, 5.668, 21.151], [6.203, 2.165, 20.953], [8.602, 0.415, 22.962], [7.804, 1.872, 17.646], [6.172, 3.757, 15.293], [2.209, 9.169, 22.544], [0.919, 5.549, 18.742], [3.353, 3.923, 22.963], [0.713, 3.563, 15.009], [5.2, 5.655, 17.175], [8.602, 3.914, 22.961], [4.792, 3.924, 21.437], [8.607, 7.417, 22.968], [7.454, 2.164, 22.537], [5.654, 9.258, 15.217], [10.309, 0.439, 19.338], [10.331, 2.087, 17.281], [2.206, 2.172, 22.539], [3.962, 7.397, 17.166], [0.91, 3.922, 22.913], [8.928, 9.165, 21.15], [9.987, 5.181, 14.915], [2.624, 2.322, 17.11], [10.046, 7.417, 21.442], [10.042, 3.916, 21.438], [0.957, 9.16, 20.96], [7.457, 5.666, 22.54], [4.561, 0.364, 15.557], [6.484, 9.005, 18.891], [3.358, 7.424, 22.97], [8.973, 3.608, 17.627], [5.668, 8.657, 17.084], [7.475, 10.381, 15.336], [6.156, 5.366, 14.161], [6.205, 9.163, 20.956], [6.165, 7.417, 22.913], [0.857, 1.77, 14.027], [5.345, 2.908, 16.976], [6.16, 3.92, 22.911], [2.206, 5.672, 22.543], [0.214, 7.429, 19.19], [0.953, 2.165, 20.955], [10.118, 5.35, 17.115], [6.256, 5.719, 18.896], [6.204, 5.667, 20.955], [9.33, 5.997, 10.84], [0.955, 5.666, 20.957], [10.202, 3.891, 19.301], [2.542, 5.972, 17.558], [3.352, 0.423, 22.961], [8.926, 2.164, 21.147], [5.436, 0.405, 19.179], [0.915, 7.416, 22.918], [0.911, 0.421, 22.912], [2.598, 8.872, 17.475], [3.634, 4.095, 17.394], [4.879, 7.418, 19.251], [10.042, 0.416, 21.438], [4.491, 7.106, 13.096], [2.297, 0.455, 18.744], [2.271, 4.668, 13.886], [3.998, 7.981, 15.262], [10.484, 9.459, 17.014], [1.663, 0.352, 15.14], [7.638, 0.221, 12.662], [6.165, 2.262, 18.752], [9.074, 0.395, 16.834], [9.111, 7.589, 17.406], [6.488, 7.953, 13.992], [3.964, 2.511, 11.484], [8.043, 9.741, 18.047], [1.469, 8.415, 15.128], [2.365, 2.823, 13.17], [2.198, 3.934, 18.941], [2.954, 0.4, 16.631], [8.635, 6.486, 14.257]]}, "structure_after_r2SCAN": {"cell_angstrom": [10.5, 10.5, 28.0], "elements": "Si O O Si O O Si O O O O O O O O O O O Si Si O Si O O O O Si Si O O Si O O Si Si O Si O Si Si O O O O Si Si O O O O O O O Si Si O O O Si Si Si O O Si O O O Si O O O Si O Hf Hf O Hf O O O Hf O O Hf O O O O O O Hf Hf Hf O O O O Hf O Hf Hf O O Hf Hf O O Hf O Hf Hf O Hf O Hf O Hf O O O O O Hf O O Hf O O O Hf O O O O O O O O O O O Hf O Hf Na O Zr O O O O Zr Zr Na O Na O Na O O Zr O", "tags": "110110010111001001101111011001000100010100000111100100100011011010001010111222122112212221121211222211121221122221121111221122121121211221221112111111111111111111", "positions_angstrom": [[3.847, 9.698, 11.204], [3.467, 6.641, 9.586], [6.627, 9.704, 5.174], [7.644, 1.145, 13.821], [9.852, 3.319, 10.359], [6.718, 4.893, 7.368], [4.509, 2.993, 8.081], [5.907, 2.897, 8.833], [7.6, 8.615, 7.465], [0.29, 0.9, 12.211], [7.505, 6.516, 11.96], [6.949, 9.916, 9.933], [5.556, 5.339, 5.03], [1.045, 4.351, 5.691], [4.07, 9.726, 9.609], [8.348, 3.036, 8.031], [1.243, 9.675, 5.305], [7.228, 4.715, 9.993], [10.217, 4.824, 10.976], [0.204, 8.68, 6.081], [5.24, 9.748, 12.048], [6.406, 0.259, 11.25], [2.797, 0.323, 11.678], [1.104, 7.619, 10.075], [4.457, 6.346, 7.15], [6.644, 2.425, 13.853], [2.457, 7.03, 10.789], [7.862, 9.688, 6.25], [9.864, 2.401, 5.994], [2.532, 5.964, 12.022], [4.021, 10.445, 8.19], [7.293, 3.114, 5.582], [2.915, 6.08, 5.057], [0.824, 3.254, 9.615], [3.371, 5.82, 8.213], [4.822, 3.277, 6.501], [7.117, 3.914, 8.611], [1.734, 2.096, 10.248], [1.555, 5.878, 5.947], [7.782, 6.165, 10.437], [3.652, 4.265, 8.63], [3.831, 10.454, 5.07], [1.917, 5.953, 7.528], [3.85, 1.557, 8.28], [6.113, 4.17, 6.029], [1.343, 0.724, 11.035], [7.079, 7.286, 9.537], [10.196, 4.902, 12.571], [5.578, 1.524, 10.957], [1.891, 1.73, 5.923], [5.171, 9.845, 7.209], [9.138, 1.485, 14.405], [8.015, 0.734, 6.739], [0.844, 2.901, 6.427], [7.151, 6.754, 13.507], [9.223, 9.119, 5.572], [2.683, 10.059, 7.355], [0.941, 3.118, 8.041], [0.279, 8.812, 9.31], [7.686, 8.726, 9.113], [2.395, 0.167, 5.868], [3.174, 8.281, 11.572], [7.888, 4.314, 15.502], [8.362, 2.306, 6.56], [0.9, 10.179, 9.901], [4.749, 7.971, 5.151], [0.517, 7.113, 5.689], [4.431, 6.442, 5.536], [9.213, 8.746, 9.66], [0.293, 8.938, 7.688], [1.199, 4.753, 10.196], [5.069, 9.499, 5.609], [7.244, 7.424, 18.325], [1.009, 2.3, 18.37], [0.725, 9.487, 18.314], [3.42, 9.353, 20.689], [4.538, 7.604, 20.978], [5.902, 0.602, 22.45], [3.674, 4.491, 14.881], [3.419, 5.858, 20.69], [4.535, 0.603, 20.975], [1.008, 6.369, 14.484], [4.656, 4.117, 18.831], [7.201, 9.347, 22.079], [3.42, 2.356, 20.688], [7.242, 4.288, 18.434], [8.67, 5.85, 20.69], [5.947, 2.348, 20.492], [8.345, 0.597, 22.5], [7.628, 2.046, 17.311], [5.991, 3.932, 14.909], [1.952, 9.352, 22.082], [0.718, 5.733, 18.315], [3.096, 4.105, 22.502], [0.541, 3.747, 14.752], [5.013, 5.844, 16.719], [8.345, 4.096, 22.499], [4.535, 4.106, 20.976], [8.35, 7.599, 22.506], [7.198, 2.347, 22.076], [5.374, 9.522, 14.663], [10.042, 0.604, 18.84], [10.15, 2.275, 16.857], [1.95, 2.354, 22.078], [3.753, 7.58, 16.694], [0.654, 4.104, 22.452], [8.672, 9.347, 20.689], [9.854, 5.398, 14.621], [2.502, 2.471, 16.77], [9.789, 7.599, 20.981], [9.785, 4.099, 20.976], [0.701, 9.342, 20.498], [7.2, 5.848, 22.079], [4.327, 0.65, 14.996], [6.182, 9.199, 18.413], [3.102, 7.606, 22.508], [8.766, 3.773, 17.241], [5.304, 9.021, 16.617], [7.22, 10.575, 15.013], [6.083, 5.556, 13.798], [5.948, 9.345, 20.494], [5.908, 7.599, 22.452], [0.674, 1.891, 13.906], [5.17, 3.069, 16.574], [5.904, 4.102, 22.45], [1.95, 5.854, 22.082], [-0.024, 7.593, 18.766], [0.697, 2.347, 20.494], [9.921, 5.518, 16.746], [6.059, 5.916, 18.441], [5.948, 5.849, 20.494], [9.384, 6.014, 10.273], [0.698, 5.848, 20.496], [10.001, 4.067, 18.878], [2.361, 6.132, 17.146], [3.096, 0.605, 22.5], [8.669, 2.346, 20.686], [5.122, 0.608, 18.717], [0.658, 7.598, 22.457], [0.654, 0.604, 22.451], [2.368, 9.01, 17.078], [3.452, 4.266, 17.046], [4.641, 7.587, 18.786], [9.786, 0.598, 20.976], [4.403, 6.957, 13.013], [2.058, 0.594, 18.384], [2.104, 4.763, 13.65], [3.77, 8.191, 14.803], [10.204, 9.542, 16.585], [1.503, 0.505, 15.012], [7.59, 0.399, 12.386], [5.964, 2.438, 18.326], [8.886, 0.551, 16.524], [8.79, 7.726, 16.762], [6.363, 8.112, 13.705], [3.792, 2.555, 11.417], [7.76, 9.952, 17.686], [1.253, 8.643, 14.704], [2.114, 2.915, 12.933], [1.983, 4.109, 18.536], [2.933, 0.541, 16.357], [8.474, 6.831, 14.412]]}, "run_times": ["melt and quench of 2 cells with the learned potential PET-MAD, 64 runs (162 atoms): 2,088 to 6,656 s each on 4 vCPUs (AMD EPYC, Intel Xeon).", "r²SCAN relaxation, 127 runs (162 atoms): 109 to 982 s each on 16 vCPUs (AMD EPYC, Intel Xeon).", "HSE06 single point, 4 runs (162 atoms): 477 to 1,001 s each on 16 vCPUs (AMD EPYC, Intel Xeon)."]}